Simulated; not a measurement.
{"formula": "K2NaVS4", "space_group": "Pmn2_1", "property": "band gap", "method": {"name": "HSE06, without phonons or spin–orbit coupling, but for the values that name the coupling", "program": "dft", "known_error": "We have no test on such crystals, and in our tests on other compounds of early transition metals HSE06 was usually wider than the measured gap, mostly an edge of absorption, by 0.4 to 1.0 eV."}, "values": {"band_gap_eV": 2.41, "gap_type": "direct", "valence_top_at": "Γ", "conduction_bottom_at": "Γ", "least_direct_gap_eV": 2.41, "band_gap_with_spin_orbit_eV": 2.41}, "structure": {"cell": {"a": 8.849, "b": 7.248, "c": 7.052}, "sites": [["K", "4b", 0.2491, 0.2103, 0], ["Na", "2a", 0, 0.7369, 0.0269], ["V", "2a", 0, 0.1985, 0.5305], ["S", "2a", 0, 0.041, 0.2715], ["S", "2a", 0, 0.999, 0.7548], ["S", "4b", 0.1999, 0.3639, 0.5522]], "relaxed_in": "r²SCAN+rVV10", "starting_structure": "a calculated one from the Alexandria database"}, "ground_state": {"method": "r²SCAN+rVV10", "program": "dft", "energy_above_hull_meV_per_atom": 62, "band_gap_eV": 1.67, "magnetic_order": "none"}, "notes_on_the_results": {"notes": ["Spin–orbit coupling doesn't change the gap in r²SCAN on this structure, and so is taken not to change HSE06's."]}, "run_times": {"this_property": ["HSE06 single point with band energies (16 atoms, 24 k-points, bands at 5 k-points): 44 s on 16 vCPUs (Intel Xeon).", "r²SCAN single point, 2 runs (16 atoms): 15 s (24 k-points) and 34 s (96 k-points) on 4 vCPUs (Intel Xeon).", "r²SCAN single point with band energies (16 atoms, 24 k-points, bands at 54 k-points): 14 s on 16 vCPUs (Intel Xeon).", "r²SCAN single point with band energies (16 atoms, 24 k-points, bands at 14 k-points): 24 s on 4 vCPUs (Intel Xeon).", "r²SCAN+SOC single point with band energies (16 atoms, 24 k-points, with a search for the band edges over many further k-points): 95 s on 16 vCPUs (Intel Xeon).", "Together these used 46 vCPU-minutes.", "Of these, the runs added for a study of the band edges with spin–orbit coupling (methods run: r²SCAN, r²SCAN+SOC) used 34 vCPU-minutes.", "A calculation may also rest on runs that weren't added for it."]}}